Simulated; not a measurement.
{"material": "amorphous Ge₃₂Se₆₃S₅", "nominal_atomic_percent": {"Ge": 32.0, "S": 5.0, "Se": 63.0}, "how_its_cells_were_made": "A learned potential (a NEP) cooled 6 melts of about 100 atoms (starting temperature 1200 K) at 0.7 K/ps, under 0.3 GPa, and another, PET-MAD, annealed them. VASP, in r²SCAN+rVV10 without spin, then relaxed each glass's atoms and volume at 0 K. The melts were cooled under a load, which was chosen to bring six trial glasses near their measured densities. So fast a quench leaves more disorder than a real glass has, and the composition may really crystallise or unmix.", "cell": "Number 2 of 6. One cell's values scatter about the glass's.", "atoms_in_the_cell": {"Ge": 32, "S": 5, "Se": 63}, "structure": {"method": "A learned potential's quench, last relaxed in r²SCAN+rVV10 by our DFT code.", "cubic_cell_side_angstrom": 14.512, "positions_angstrom": {"Ge": [[0.95, 13.52, 4.1], [12.0, 0.76, 4.02], [0.45, 2.17, 13.36], [7.94, 6.59, 7.29], [3.48, 10.66, 3.33], [13.02, 2.86, 11.07], [12.0, 1.79, 7.39], [10.61, 8.92, 6.39], [7.55, 2.76, 5.62], [3.11, 6.19, 8.25], [13.11, 11.35, 12.74], [3.41, 0.57, 5.72], [10.73, 8.71, 2.7], [0.38, 8.49, 9.38], [5.63, 6.3, 13.37], [9.82, 2.44, 10.01], [1.86, 13.37, 12.3], [3.66, 7.2, 1.92], [7.62, 3.56, 14.23], [5.54, 5.36, 5.76], [5.34, 0.02, 8.05], [5.25, 12.11, 1.28], [7.53, 0.16, 0.86], [5.17, 12.73, 10.98], [9.42, 2.78, 2.76], [13.19, 7.99, 4.1], [0.93, 6.0, 2.14], [10.87, 9.62, 13.63], [5.39, 7.21, 9.95], [11.33, 9.8, 10.03], [8.09, 14.49, 10.15], [2.31, 10.97, 9.72]], "S": [[4.13, 8.16, 8.36], [3.36, 5.26, 6.24], [10.11, 2.91, 7.84], [8.42, 12.63, 1.33], [6.97, 4.53, 7.39]], "Se": [[11.2, 11.94, 14.02], [7.69, 7.43, 9.49], [11.4, 6.57, 3.45], [8.62, 1.44, 13.71], [9.55, 8.43, 0.68], [1.12, 10.15, 7.83], [10.42, 0.19, 10.53], [7.69, 5.33, 12.62], [3.27, 10.84, 0.98], [5.25, 14.34, 0.41], [13.09, 0.97, 12.52], [10.06, 10.5, 8.11], [5.35, 3.39, 0.51], [3.03, 4.97, 2.49], [5.19, 8.23, 12.08], [4.21, 4.39, 13.24], [4.72, 11.06, 9.35], [12.75, 11.68, 10.41], [1.08, 0.37, 6.01], [8.96, 4.59, 1.33], [12.94, 9.05, 6.2], [12.88, 9.69, 2.46], [0.61, 6.77, 4.37], [12.63, 7.84, 9.72], [4.21, 13.02, 6.64], [1.32, 13.13, 10.02], [2.51, 1.02, 13.04], [0.54, 2.59, 1.2], [10.98, 4.05, 11.29], [3.87, 8.4, 3.97], [13.21, 13.29, 3.46], [9.41, 9.72, 4.47], [10.28, 6.64, 7.06], [0.29, 4.11, 12.0], [1.59, 9.31, 11.28], [6.62, 7.48, 5.55], [12.91, 2.53, 5.33], [7.47, 2.28, 10.36], [13.7, 4.49, 1.5], [9.59, 3.89, 4.79], [7.42, 12.81, 11.69], [7.58, 13.84, 7.92], [2.39, 14.31, 2.38], [4.59, 0.39, 10.27], [7.72, 1.12, 3.03], [13.14, 9.03, 13.27], [4.5, 2.08, 7.18], [0.25, 12.63, 13.86], [7.17, 11.14, 0.28], [11.34, 1.64, 1.93], [9.63, 9.3, 11.63], [13.79, 2.33, 8.87], [5.43, 12.0, 3.64], [11.55, 13.98, 7.11], [3.77, 1.38, 3.52], [5.88, 3.88, 4.02], [3.73, 11.95, 12.69], [0.79, 6.27, 8.58], [1.5, 11.2, 4.52], [1.69, 7.81, 0.74], [4.34, 5.07, 9.95], [10.17, 14.37, 5.26], [5.84, 7.3, 1.01]]}}, "density": {"method": "The volume that VASP's r²SCAN+rVV10 gave after the learned potential's quench.", "known_error": "It was about 4% under the measured density in 32 chalcogenide glasses and films.", "g_per_cm3": 4.05}, "thermal_conductivity": {"method": "Calculated by the harmonic theory of Allen and Feldman, in r²SCAN+rVV10 without spin, by our plane-wave PAW DFT code. That relaxed the cell's atoms again at its volume, to 0.003 eV/Å, and found its force constants by perturbation theory, at 300 eV and Γ. They were interpolated to 4×4×4 wavevectors, with the long-ranged forces of the Born charges. A mode's diffusivity sums its couplings to the others by the heat flux, and we gave that sum's delta function a Gaussian's standard deviation of 0.44 meV, which is four spacings of the lower half of the modes. The modes have Bose–Einstein statistics, and the structure is frozen at every temperature. Anharmonicity, the long free paths of sound waves, any electrons' heat and a film's interfaces are left out.", "known_error": "It usually reads low, and it failed its check on changes. For about 35 chalcogenide glasses and films at room temperature, it gave a median of about 0.75 of the measured value, and 0.6 to 1.15 for eight in ten. Most bulk selenides read about 0.7, as did Ge₂Sb₂Te₅, the best-measured film, while one laboratory's films and two Te-rich glasses mostly read high. It followed the changes among bulk Ge–Ga–Se glasses, but among like tellurides it did worse than assuming none. Other temperatures are unchecked, and many such glasses soften or crystallise below 600 K.", "at_300_k_w_per_m_k": 0.149, "along_x_y_and_z_at_300_k_w_per_m_k": [0.159, 0.113, 0.174], "by_temperature_w_per_m_k": {"100 K": 0.128, "150 K": 0.139, "200 K": 0.144, "250 K": 0.147, "300 K": 0.149, "400 K": 0.15, "500 K": 0.151, "600 K": 0.152}}, "dielectric_response": {"method": "Perturbation theory in r²SCAN+rVV10 by our DFT code, on one shifted k-point, with the ions' part from the harmonic modes at Γ. One soft mode can dominate that part in a cell.", "known_error": "These weren't checked against measurements, and defect levels in a quenched cell's gap can inflate them. In 99 chalcogenide cells the electronic constant was a median 6% above that of a method in VASP, and the static one 9%.", "electronic_dielectric_constant": 5.7, "static_dielectric_constant": 7.51, "mean_born_charges_e": {"Ge": 2.32, "S": -1.33, "Se": -1.07}}, "run_times": ["r²SCAN+rVV10 relaxation, perturbation theory with a field and Allen–Feldman sums in our DFT code (100 atoms): 1,105 s on 16 vCPUs (AMD EPYC)."]}